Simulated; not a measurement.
{"formula": "Ag2PbNiCl8", "space_group": "P2/m", "property": "band gap", "method": {"name": "HSE06, without phonons or spin–orbit coupling", "program": "dft", "known_error": "In our tests HSE06 left no gap in two magnets that are measured to have one of about 1 eV or more."}, "notes": ["The calculation keeps the crystal's symmetry, so it could miss a gap that needs orbitals or charges to order, or atoms to pair.", "The remaining notes are on the crystal's structure and ground state.", "r²SCAN+U+rVV10 can choose the wrong magnetic order, or give one to a crystal that really has none."], "caution": "The crystal's structure or ground state is in some doubt; see the notes after the results.", "values": {"band_gap_eV": 0.0, "sizes_of_the_largest_moments_within_atomic_spheres_μB": {"Ni": 1.67, "Ag": 0.25, "Cl": 0.16}}, "structure": {"cell": {"a": 6.007, "b": 7.522, "c": 6.4, "beta": 93.59}, "sites": [["Ag", "2i", 0, 0.2677, 0], ["Pb", "1g", 0.5, 0, 0.5], ["Ni", "1h", 0.5, 0.5, 0.5], ["Cl", "2m", 0.2223, 0, 0.143], ["Cl", "2n", 0.2567, 0.5, 0.1703], ["Cl", "4o", 0.2694, 0.2805, 0.6476]], "relaxed_in": "r²SCAN+U+rVV10 (U = 2.4 eV on Ni)", "starting_structure": "a calculated one from the Alexandria database"}, "ground_state": {"method": "r²SCAN+U+rVV10", "program": "dft", "energy_above_hull_meV_per_atom": 72, "band_gap_eV": 0.0, "band_gap_with_spin_orbit_eV": 0.0, "magnetic_order": "antiferromagnetic", "kind_of_order_is_decided_in_this_method": false}, "notes_on_the_results": {"notes": ["The remaining notes are on the crystal's structure and ground state.", "The crystal's strongest bonds, judged by their lengths, formed layers before its relaxation, and now form a three-dimensional network.", "The magnetic order is undecided, since the lowest states are too close to rank with confidence.", "The crystal comes out as a metal with its U, which suits insulators: a U favours moments, and an order of charges or orbitals that would open a gap can be missed."]}, "run_times": {"this_property": ["HSE06 single point with band energies, 2 runs (24 atoms, 36 k-points, bands at 11 k-points, spin-polarised): 2.1 to 2.2 min each on 32 vCPUs (Intel Xeon).", "PBEsol+U single point, 2 runs (24 atoms, 4 k-points, spin-polarised): 16 to 20 s each on 4 vCPUs (Intel Xeon).", "PBEsol+U search for the lowest filling of the orbitals (24 atoms, 4 k-points, spin-polarised, light settings): 30 s on 4 vCPUs (Intel Xeon).", "Together these used 2.4 vCPU-hours."]}}